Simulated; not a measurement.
{"formula": "KHAs2O6", "space_group": "P2_1/c", "property": "effective masses", "method": {"name": "r²SCAN without spin–orbit coupling or phonons, as the bare bands' conductivity masses, averaged over each edge's carriers at 300 K", "program": "The DFT code and BoltzTraP2 26.3.1", "known_error": "We have no test on bands as narrow as its holes', whose masses depend strongly on the functional, and whose real carriers often hop as small polarons, while in our tests the electrons' masses of 12 semiconductors were 8% off HSE06's."}, "notes": ["A carrier's mass is the harmonic mean over directions.", "The distance to the next band is the least at one k-point, among the states within 0.1 eV of the edge.", "A density-of-states mass gives the effective density of states at 300 K, and can lie under the conductivity mass where a band isn't parabolic.", "Values are capped at 50 mₑ. A heavier mass is only rough, and the interpolation's noise can make it far too light.", "Coordinates of k are in the reciprocal axes of the conventional cell.", "The remaining notes are on the crystal's structure and ground state.", "The gap in r²SCAN is typically 20 to 30% too narrow, by our tests."], "structure": {"cell": {"a": 6.073, "b": 9.722, "c": 9.138, "beta": 94.92}, "sites": [["K", "4e", 0.1068, 0.1922, 0.4734], ["H", "4e", 0.0525, 0.5448, 0.2868], ["As", "4e", 0.3422, 0.6119, 0.7558], ["As", "4e", 0.3876, 0.5986, 0.4163], ["O", "4e", 0.1133, 0.56, 0.8228], ["O", "4e", 0.12, 0.6291, 0.3321], ["O", "4e", 0.2985, 0.686, 0.5861], ["O", "4e", 0.335, 0.0698, 0.9948], ["O", "4e", 0.4663, 0.5179, 0.241], ["O", "4e", 0.4902, 0.7325, 0.8621]], "relaxed_in": "r²SCAN", "starting_structure": "a measured one from the Crystallography Open Database"}, "values": {"electron_mass_mₑ": 0.56, "electron_masses_by_direction_mₑ": {"along b": 0.45, "at 3° from the normal to the ab plane": 0.55, "at 3° from a": 0.74}, "electron_density_of_states_mass_mₑ": 0.55, "effective_density_of_conduction_states_at_300_K_per_cm3": 1e+19, "conduction_bottom_at": "Γ", "distance_to_the_next_conduction_band_eV": 1.21, "hole_mass_mₑ": 44, "hole_masses_by_direction_mₑ": {"at 9° from a": 24, "at 9° from the normal to the ab plane": "over 50", "along b": "over 50"}, "hole_density_of_states_mass_mₑ": 22, "effective_density_of_valence_states_at_300_K_per_cm3": 2.6e+21, "valence_top_at": "zone-boundary point k = (0.5, 0, 0)", "distance_to_the_next_valence_band_eV": 0.0}, "ground_state": {"method": "r²SCAN", "program": "dft", "energy_above_hull_meV_per_atom": 0, "magnetic_order": "none"}, "notes_on_the_results": {"notes": ["Holes, whose edge lies at the zone-boundary point k = (0.5, 0, 0): 24.2 mₑ at 9° from a, 67 at 9° from the normal to the ab plane and 84 along b, with a harmonic mean of 44.0. Their density-of-states mass, with all bands and valleys, is 21.9 mₑ. At the edge's own wavevector, the next band lies 0.01 eV lower. Among the states within 0.1 eV of the edge, that vertical distance falls to zero."]}, "run_times": {"this_property": ["r²SCAN single point with band energies, 5 runs (40 atoms, 20 k-points): from 18 s (bands at 38 k-points) to 89 s (bands at 320 k-points) on 16 vCPUs (AMD EPYC), summing to 4.7 min.", "BoltzTraP2, band interpolation and Boltzmann transport (40 atoms, 9 bands, 319 irreducible k-points): 5 s on 4 vCPUs (AMD EPYC).", "Together these used 75 vCPU-minutes."]}}